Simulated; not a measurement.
{"formula": "Zr11Co4Zn9", "space_group": "Cmmm", "property": "electric field gradients and quadrupole couplings", "method": {"name": "r²SCAN", "program": "dft", "known_error": "In our tests on 74 crystals, none a known magnet or with a U, 83 quadrupole couplings lay typically 10% from the measured ones, but small ones can be far off, and in four salts with nearly degenerate d orbitals Fe's Mössbauer splittings were mostly 1.6 to 3 times too large."}, "notes": ["The gradients are for atoms at rest. Vzz is the tensor's principal value of largest size. A coupling is the size of eQVzz/h, for the isotope's tabulated quadrupole moment Q (Stone, IAEA, INDC(NDS)-0833, 2021). A site's number counts its element's sites in the structure's order.", "The gradients are those of the magnetic state, whose order, uneven filling of the orbitals or slight distortion can give a site a gradient or an asymmetry that the structure's symmetry forbids. Where it makes a site's atoms differ, the largest is given. An NQR line leaves out the hyperfine field of that order, which would split it.", "The remaining notes are on the crystal's structure and ground state.", "r²SCAN puts the magnetic metals Cr, Fe and Co too low in energy beside many of their compounds, so one that has been made can seem unstable, most of all where that element is among its competing phases.", "r²SCAN can give a metal moments that are too large, or that the real one lacks, and can choose the wrong order."], "caution": "Some of these results are doubtful; see the notes after them.", "structure": {"cell": {"a": 13.062, "b": 19.716, "c": 3.235}, "sites": [["Zr", "2a", 0, 0, 0], ["Zr", "4g", 0.3058, 0, 0], ["Zr", "4i", 0, 0.1623, 0], ["Zr", "4i", 0, 0.3707, 0], ["Zr", "8p", 0.241, 0.1694, 0], ["Co", "8q", 0.153, 0.3982, 0.5], ["Zn", "2c", 0.5, 0, 0.5], ["Zn", "8q", 0.1031, 0.2646, 0.5], ["Zn", "8q", 0.146, 0.0689, 0.5]], "relaxed_in": "r²SCAN", "starting_structure": "a calculated one from the Alexandria database"}, "values": {"sites": {"Zr1": {"Vzz_1e21_V_per_m2": -5.95, "asymmetry": 0.68, "isotope": "91Zr", "quadrupole_coupling_size_MHz": 25.3, "highest_NQR_line_MHz": 7.07}, "Zr2": {"Vzz_1e21_V_per_m2": 6.39, "asymmetry": 0.63, "isotope": "91Zr", "quadrupole_coupling_size_MHz": 27.2, "highest_NQR_line_MHz": 7.64}, "Zr3": {"Vzz_1e21_V_per_m2": 1.08, "asymmetry": 0.13, "isotope": "91Zr", "quadrupole_coupling_size_MHz": 4.6, "highest_NQR_line_MHz": 1.38}, "Zr4": {"Vzz_1e21_V_per_m2": 6.96, "asymmetry": 0.4, "isotope": "91Zr", "quadrupole_coupling_size_MHz": 29.6, "highest_NQR_line_MHz": 8.62}, "Zr5": {"Vzz_1e21_V_per_m2": -2.17, "asymmetry": 0.99, "isotope": "91Zr", "quadrupole_coupling_size_MHz": 9.21, "highest_NQR_line_MHz": 2.44}, "Co": {"Vzz_1e21_V_per_m2": 7.0, "asymmetry": 0.8, "Vzz_axis": "along c", "isotope": "59Co", "quadrupole_coupling_size_MHz": 71.1, "highest_NQR_line_MHz": 14.2}, "Zn1": {"Vzz_1e21_V_per_m2": 4.52, "asymmetry": 0.02, "isotope": "67Zn", "quadrupole_coupling_size_MHz": 13.3, "highest_NQR_line_MHz": 4.0}, "Zn2": {"Vzz_1e21_V_per_m2": -3.11, "asymmetry": 0.86, "isotope": "67Zn", "quadrupole_coupling_size_MHz": 9.17, "highest_NQR_line_MHz": 2.48}, "Zn3": {"Vzz_1e21_V_per_m2": 2.84, "asymmetry": 0.98, "isotope": "67Zn", "quadrupole_coupling_size_MHz": 8.38, "highest_NQR_line_MHz": 2.22}}}, "ground_state": {"method": "r²SCAN", "program": "dft", "energy_above_hull_meV_per_atom": 8, "magnetic_order": "ferromagnetic"}, "notes_on_the_results": {"notes": ["By Löwdin's projections, Co's d orbitals hold 7.96 electrons, and dxy + dx²−y² − (dxz + dyz)/2 − dz² is +0.03, with z along the axis of Vzz. These counts move charge from anions to cations, so they compare only between sites with like neighbours, and to about 0.03 electron. A positive imbalance makes Vzz more positive, but uneven p orbitals, which aren't counted, often outweigh it.", "At Zr1, Zr2, Zr3, Zr4, Zr5, Zn1, Zn2 and Zn3, a coarser mesh of k-points may change the gradient by up to a quarter, or by 0.04 × 10²¹ V/m² where it is small.", "Where the asymmetry is near 1, Vzz's sign and axis say little."]}, "run_times": {"this_property": ["r²SCAN single point with electric field gradients, 4 runs (24 atoms, spin-polarised): from 4.3 min (216 k-points) to 13 min (480 k-points) on 16 vCPUs (Intel Xeon), summing to 34 min.", "r²SCAN single point, 2 runs (24 atoms, 288 k-points, spin-polarised): 4.8 to 20 min each on 16 vCPUs (Intel Xeon).", "Together these used 16 vCPU-hours."]}}